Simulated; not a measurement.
{"formula": "Li5MnN4", "space_group": "Pmmn", "property": "refractive index and optical absorption", "method": {"name": "r²SCAN by independent particles, moved to HSE06's gap, without excitons, local fields, phonons or spin–orbit coupling", "program": "dft", "known_error": "In our tests on 54 crystals with direct gaps over 1.2 eV, it missed the refractive index measured below the gap by 3% on average, while Abbe numbers were about a quarter too high, and absorption near the edge was often only half the measured."}, "notes": ["The onsets share the error of HSE06's gap. In our tests on eight compounds of Cr, Fe, Co or Ni without moments, HSE06's gap was always wider than the measured one, by 0.5 to 2.3 eV, about as much as it lay above plain r²SCAN's.", "The remaining notes are on the crystal's structure and ground state.", "The gap in r²SCAN is typically 20 to 30% too narrow, by our tests."], "caution": "Some of these results are doubtful; see the notes after them.", "values": {"refractive_index_at_long_wavelengths": 2.52, "electronic_permittivity": 6.34, "refractive_index_at_589_nm": 3.01, "refractive_index_at_589_nm_by_polarisation": {"along a": 3.04, "along b": 3.03, "along c": 2.97}, "birefringence_at_long_wavelengths": 0.154, "birefringence_at_589_nm": 0.067, "abbe_number": null, "onset_of_direct_absorption_at_1_per_μm_eV": 2.15, "onset_above_band_gap_eV": 0.18, "onset_of_direct_absorption_at_10_per_μm_eV": 2.5, "direct_absorption_at_589_nm_per_μm": 0.17, "efficiency_of_an_ideal_solar_cell_0.5_μm_thick_by_direct_absorption_percent": 17.7}, "structure": {"origin_choice": 2, "cell": {"a": 6.339, "b": 6.436, "c": 4.796}, "sites": [["Li", "2a", 0.25, 0.25, 0.1828], ["Li", "8g", 0.0072, 0.5482, 0.2563], ["Mn", "2b", 0.25, 0.75, 0.7801], ["N", "4e", 0.25, 0.53, 0.9736], ["N", "4f", 0.5285, 0.25, 0.4145]], "relaxed_in": "r²SCAN", "starting_structure": "a guess, made by putting other elements into another crystal's structure, and relaxing or resizing it with learned potentials"}, "ground_state": {"method": "r²SCAN", "program": "dft", "energy_above_hull_meV_per_atom": 19, "magnetic_order": "none"}, "notes_on_the_results": {"notes": ["Every transition is moved up by 0.78 eV, which makes the least direct gap 1.97 eV, as in HSE06. That is also its band gap.", "The transition across r²SCAN's least direct gap, at Γ, is forbidden or nearly so: its Kane energy 2|p|²/m is under 0.01 eV. The first transition at that point whose mean Kane energy is 1 eV or more lies 2.20 eV higher.", "Some polarisation reaches 1 per μm at 2.13 eV, and at 2.33 eV all of them do, a spread of 0.20 eV. By axis, it is first reached at 2.32 eV along a, 2.33 eV along b and 2.13 eV along c.", "Up to 9 eV, the mean ε₂, smoothed by 0.1 eV, has peaks of 9.7 at 2.9 eV, 9.1 at 4.9 eV, 8.3 at 6.7 eV and 3.8 at 8.3 eV.", "Light of 589 nm lies above the direct gap, so the index there is the real part of a complex one, which we haven't tested and which can change fast with the wavelength. The mean index rises by 0.7179 from 656 to 486 nm, for an Abbe number of 2.8, which doesn't count, since the crystal absorbs at or near those wavelengths.", "Sunlight (AM1.5G) offers 15.2 mA/cm² above the band gap of 1.97 eV, of which a film 500 nm thick on a mirror, with no reflection at its front, absorbs 11.5. With only the radiative loss of a perfect absorber with that gap, a film's efficiency would be 17.7%."]}, "run_times": {"this_property": ["HSE06 single point with band energies (20 atoms, 108 k-points, bands at 6 k-points): 33 s on 16 vCPUs (Intel Xeon).", "r²SCAN single point with independent-particle optics (20 atoms, 72 k-points, 36-point k-mesh for the optics, 109 bands, k·p interpolation between the k-points): 27 s on 4 vCPUs (AMD EPYC).", "r²SCAN single point with independent-particle optics (20 atoms, 72 k-points, 1 k-point for the optics, 35 empty bands): 7 s on 4 vCPUs (AMD EPYC).", "Together these used 11 vCPU-minutes."]}}